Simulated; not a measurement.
{"title": "Electromigration barriers: the Rh vacancy on RhAl(210)", "crystal": {"formula": "RhAl", "structure": "CsCl type", "space group": "Pm-3m (221)", "r²SCAN conventional cell's edges in Å, and its angles": [2.978, 2.978, 2.978, 90.0, 90.0, 90.0]}, "face": "An ideal cut, bare and relaxed, with no search for a reconstruction or segregation. It has Al outermost. Of this plane's 2 ideal cuts it's the lowest in r²SCAN, at the exact composition. Those cuts are all between whole layers. A face with only part of its top layer wasn't among them, and can be lower.", "method": "Plane-wave PAW DFT, in a periodic slab of 84 atoms, 8.5 Å thick, with its lowest layers held, about 15 Å of vacuum and a dipole correction, at the perfect crystal's lattice at 0 K, with no spin–orbit coupling or zero-point energy. The learned potential PET-MAD proposed the starting structures, and gives none of the values. Structures and vibrations are r²SCAN's, without spin, with 0.25 eV of Gaussian smearing and k-points about 0.24 Å⁻¹ apart. Energies are single points on an interpolated mesh that is twice as fine, extrapolated from 0.15 eV of smearing to none, each with a search for lower electronic and magnetic states at 0.28 Å⁻¹. PBEsol and RPBE take those structures, scaled to their own volumes of the crystal. The smooth cutoff's middle is 450 eV in r²SCAN and 360 eV in the others.", "lab_check": "This method missed its lab check. The main method differed from 11 measured barriers of a metal's own adatom, on faces of Al, Cu, Ir, Rh and W, by 22% on average (9 too high), and gave no value for 1 more. Our limit for passing is 20%. Vacancies, formation energies and compounds' faces are unchecked.", "our_tests": "In r²SCAN, on pure metals, larger slabs moved 47 defects' easiest barriers on average by 5% of their mean size (0.29 eV at most, and 8 by over 10%), their formation energies by 10% (0.22 eV, and 22), and 39 activation energies by 4% (0.28 eV, and 7). Denser k-points moved barriers and activation energies by under 1% on average, and δD's prefactor by up to twofold. Compounds' faces weren't tested so. A search can miss a lower form or route. ", "about": "As this defect travels it carries 1 Rh atom the other way. A migration barrier is the highest saddle of the lowest route found on which the defect advances without end, over the lowest form that has the same atoms, which needn't lie on that route. How much it carries depends on its number too, so the activation energy adds its formation energy, with atoms taken from or given to the bulk. That is an effective energy at 300 °C, with the chemical potentials that the bulk's single defects set at the exact composition. δD is its number per area in equilibrium, with its vibrations' entropy, times its diffusion coefficient and an atom's volume, on a terrace with no steps or thermal expansion. Neither δD nor the activation energy is given where it forms for under 0.15 eV in this slab, since a face with so cheap a defect wouldn't stay as it was cut. Rates are from classical harmonic transition-state theory, with the forms in equilibrium with each other, and are poor for barriers under about 0.15 eV. All methods use r²SCAN's vibrations of all the free atoms, in which any mode under 0.9 THz counts as that, but for a saddle's unstable one. Diffusion is that of a walk on the listed hops. A hop with no prefactor of its own takes that of r²SCAN's limiting one, and a form with no vibrations of its own takes the entropy of r²SCAN's lowest. The walk's count of parallel paths can be threefold off. The temperatures stand for a working chip, an accelerated test and the hottest step in making its wiring, at zero pressure. The current's force isn't calculated here. Lengths are in Å, volumes in Å³, charges in e and moments in μB. Bader charges are rough, and are left out where the program found their basins unstable.", "search": {"about": "The potential tried hops of near atoms of either element into an empty site, and of two in a chain where one alone fell back. The defect had to stay within about 5 Å across, with at most three further misplaced atoms or empty sites, and no deeper than 1.6 Å. That width left out its displaced neighbours. A second search, from another seed, went on from the first. It sought no saddle over 7 eV. r²SCAN screened the likely hops by single points, and refined the lowest routes by climbing-image elastic bands.", "on the potential": {"forms": 9, "elastic bands": 40}, "in r²SCAN": {"single points": 3, "relaxations": 1, "elastic bands": 1}}, "supercell": [[8.9356, -6.6602, 0.0], [8.9356, 6.6602, 0.0], [0.0, 0.0, 24.0]], "top layers of the clean face, in r²SCAN": {"Al": {"mean Bader charge": 1.72}, "Rh": {"mean Bader charge": -2.34}}, "forms, with energies over each method's lowest": [{"form": 1, "energy, eV": {"r²SCAN": 0.0, "PBEsol": 0.0, "RPBE": 0.0}, "in r²SCAN": {"parts": [{"part": "Rh vacancy", "site's depth under the top": 0.7, "neighbours": {"Al": "2 at 2.20, 4 at 2.47", "Rh": "1 at 2.89, 1 at 2.95, 2 at 3.02"}, "neighbours in the perfect cell": {"Al": "2 at 2.43, 4 at 2.50", "Rh": "1 at 2.91, 3 at 2.98"}, "neighbours' mean Bader charges": {"Al": 1.76, "Rh": -2.69}}], "structure": {"elements, in order": "Al18Rh18Al24Rh23", "positions": [[10.4249, -1.998, 7.166], [10.4249, -4.6621, 8.4981], [10.4249, -0.666, 9.8301], [13.4034, -1.998, 7.166], [4.4678, 1.9981, 8.4981], [13.4034, -0.666, 9.8301], [7.4464, 4.6622, 7.166], [7.4464, 1.9981, 8.4981], [16.382, -0.666, 9.8301], [10.4249, 4.6622, 7.166], [10.4249, 1.9981, 8.4981], [1.4893, -0.666, 9.8301], [4.4678, -1.998, 7.166], [13.4034, 1.9981, 8.4981], [4.4678, -0.666, 9.8301], [7.4464, -1.998, 7.166], [7.4464, -4.6621, 8.4981], [7.4464, -0.666, 9.8301], [8.9356, -3.9961, 6.5], [0.0, 0.0, 7.832], [8.9356, -2.6641, 9.1641], [11.9142, -3.9961, 6.5], [2.9785, 0.0, 7.832], [11.9142, -2.6641, 9.1641], [5.9571, 2.6641, 6.5], [5.9571, 0.0, 7.832], [5.9571, 3.9961, 9.1641], [8.9356, 2.6641, 6.5], [8.9356, 0.0, 7.832], [8.9356, 3.9961, 9.1641], [11.9142, 2.6641, 6.5], [11.9142, 0.0, 7.832], [11.9142, 3.9961, 9.1641], [5.9571, -3.9961, 6.5], [14.8927, 0.0, 7.832], [5.9571, -2.6641, 9.1641], [10.4215, -3.3081, 11.1796], [1.4798, 0.6738, 12.5021], [10.4165, -1.9387, 13.9319], [10.3106, -5.0272, 15.0029], [13.3912, -3.3087, 11.1812], [4.4843, 0.7038, 12.4752], [13.3643, -1.9442, 13.9447], [4.4696, 1.8403, 15.0396], [7.4496, 3.3624, 11.1747], [7.4528, 0.7107, 12.4864], [7.419, 4.814, 13.8486], [7.4454, 1.8564, 15.0478], [10.4217, 3.3623, 11.1745], [10.4186, 0.7107, 12.4864], [10.4528, 4.814, 13.8488], [10.4261, 1.8564, 15.048], [4.4802, -3.3087, 11.1812], [13.3871, 0.7039, 12.4754], [4.5073, -1.9442, 13.9446], [13.4018, 1.84, 15.0395], [7.4498, -3.3081, 11.1795], [16.3915, 0.6738, 12.5021], [7.4548, -1.9386, 13.9321], [7.5611, -5.0275, 15.0029], [8.9358, -5.2956, 10.5471], [8.9357, -1.3116, 11.8017], [8.9356, -3.9099, 13.2428], [2.979, 1.3637, 10.5315], [11.9083, -1.3193, 11.8064], [11.8935, -3.9004, 13.2381], [3.0226, 0.0212, 14.3637], [5.9627, 1.3701, 10.5354], [14.8806, -1.316, 11.7958], [5.9516, 2.7878, 13.2283], [5.9862, 0.0387, 14.3794], [8.9357, 1.3817, 10.5527], [8.9358, 5.3638, 11.8102], [8.9358, 2.8685, 13.2999], [8.9357, 0.0481, 14.377], [11.9086, 1.3701, 10.5354], [2.9908, -1.3159, 11.7958], [11.9198, 2.7876, 13.2281], [11.8853, 0.0385, 14.3796], [14.8924, 1.3636, 10.5314], [5.963, -1.3192, 11.8064], [5.978, -3.9003, 13.2382], [14.8492, 0.0211, 14.3638]]}}}], "hops, with energies likewise": [{"hop": 1, "from form": 1, "to form": 1, "moves": ["Rh goes 3.07 Å, from Rh's site to Rh's site", "Al swings aside and back", "Al swings aside and back"], "saddle, eV": {"r²SCAN": 2.05, "PBEsol": 1.94, "RPBE": 1.73}, "r²SCAN Vineyard prefactor from form 1, THz": 110.0}], "directions": {"along [001]": {"the hops in one period of r²SCAN's route, each in some orientation and sense": [1], "limiting hop": {"r²SCAN": 1, "PBEsol": 1, "RPBE": 1}, "migration barrier, eV": {"r²SCAN": 2.05, "PBEsol": 1.94, "RPBE": 1.73, "spread": "0.32 eV, or 17% of their mean size"}, "activation energy, with its formation, eV": {"r²SCAN": 2.98, "PBEsol": 2.87, "RPBE": 2.59, "spread": "0.39 eV, or 14% of their mean size"}, "rates": {"r²SCAN unstable mode, i THz": 2.4, "r²SCAN Vineyard prefactor from form 1, in the fixed cell, THz": 110.0, "log10 of the passages over one such saddle each way, per second, over the number of defects in the lowest form": {"100 °C": {"r²SCAN": -13.7, "PBEsol": -12.2, "RPBE": -9.4, "spread": 4.3}, "300 °C": {"r²SCAN": -4.0, "PBEsol": -3.0, "RPBE": -1.2, "spread": 2.8}, "400 °C": {"r²SCAN": -1.3, "PBEsol": -0.5, "RPBE": 1.1, "spread": 2.4}}}, "log10 of the defect's own diffusion coefficient at 300 °C, in cm²/s": {"r²SCAN": -19.1, "PBEsol": -18.1, "RPBE": -16.2}, "log10 of δD, in cm³/s": {"100 °C": {"r²SCAN": -49.1, "PBEsol": -47.7, "RPBE": -43.9, "spread": 5.2}, "300 °C": {"r²SCAN": -35.1, "PBEsol": -34.2, "RPBE": -31.7, "spread": 3.4}, "400 °C": {"r²SCAN": -31.2, "PBEsol": -30.4, "RPBE": -28.3, "spread": 2.9}}, "limiting saddle, in r²SCAN": {"moving atoms": [{"element": "Rh", "off the straight line": 0.33, "neighbours": {"Al": "1 at 2.32, 1 at 2.35, 1 at 2.37, 2 at 2.45"}, "Bader charge": -2.66}, {"element": "Al", "off the straight line": 0.2, "neighbours": {"Rh": "1 at 2.40, 1 at 2.45, 1 at 2.69", "Al": "1 at 2.66, 1 at 2.85, 1 at 3.06"}, "Bader charge": 1.51}, {"element": "Al", "off the straight line": 0.2, "neighbours": {"Rh": "1 at 2.40, 1 at 2.45, 1 at 2.69", "Al": "1 at 2.66, 1 at 2.85, 1 at 3.06"}, "Bader charge": 1.51}], "structure": {"elements, in order": "Al18Rh18Al24Rh23", "positions": [[10.4249, -1.998, 7.166], [10.4249, -4.6621, 8.4981], [10.4249, -0.666, 9.8301], [13.4034, -1.998, 7.166], [4.4678, 1.9981, 8.4981], [13.4034, -0.666, 9.8301], [7.4464, 4.6622, 7.166], [7.4464, 1.9981, 8.4981], [16.382, -0.666, 9.8301], [10.4249, 4.6622, 7.166], [10.4249, 1.9981, 8.4981], [1.4893, -0.666, 9.8301], [4.4678, -1.998, 7.166], [13.4034, 1.9981, 8.4981], [4.4678, -0.666, 9.8301], [7.4464, -1.998, 7.166], [7.4464, -4.6621, 8.4981], [7.4464, -0.666, 9.8301], [8.9356, -3.9961, 6.5], [0.0, 0.0, 7.832], [8.9356, -2.6641, 9.1641], [11.9142, -3.9961, 6.5], [2.9785, 0.0, 7.832], [11.9142, -2.6641, 9.1641], [5.9571, 2.6641, 6.5], [5.9571, 0.0, 7.832], [5.9571, 3.9961, 9.1641], [8.9356, 2.6641, 6.5], [8.9356, 0.0, 7.832], [8.9356, 3.9961, 9.1641], [11.9142, 2.6641, 6.5], [11.9142, 0.0, 7.832], [11.9142, 3.9961, 9.1641], [5.9571, -3.9961, 6.5], [14.8927, 0.0, 7.832], [5.9571, -2.6641, 9.1641], [10.4249, -3.3127, 11.1999], [1.4893, 0.7637, 12.3573], [10.4249, -1.8807, 13.8662], [10.4247, -4.1656, 15.2326], [13.4085, -3.3077, 11.1917], [4.5176, 0.7216, 12.4698], [13.3998, -1.968, 13.9516], [3.8166, 0.8621, 15.034], [7.436, 3.3632, 11.193], [7.4487, 0.7032, 12.4754], [7.4182, 4.7732, 13.8702], [7.4109, 1.8506, 15.0407], [10.4249, 3.3731, 11.1785], [10.4249, 0.7059, 12.4792], [10.4248, 4.6284, 13.9153], [10.4249, 1.8351, 15.0443], [4.4781, -3.2971, 11.193], [13.401, 0.7032, 12.4754], [4.4959, -1.8869, 13.8702], [13.4388, 1.8507, 15.0406], [7.4412, -3.3077, 11.1917], [16.3322, 0.7216, 12.4698], [7.4499, -1.9679, 13.9516], [8.0975, -5.7978, 15.034], [8.9147, -5.2879, 10.5131], [8.9341, -1.3273, 11.8049], [8.9178, -3.9495, 13.2639], [2.9995, 1.3724, 10.5132], [11.9157, -1.3272, 11.8049], [11.9318, -3.9495, 13.264], [1.4894, 0.2277, 14.6164], [5.9693, 1.3657, 10.5109], [14.8861, -1.3112, 11.798], [5.9613, 2.7674, 13.2237], [5.9699, 0.024, 14.3795], [8.9387, 1.3776, 10.5428], [8.9367, 5.3803, 11.8564], [8.9224, 2.7993, 13.2471], [8.9341, 0.0484, 14.3719], [11.911, 1.3776, 10.5428], [2.9775, -1.2799, 11.8564], [11.9273, 2.7993, 13.2471], [11.9156, 0.0484, 14.3719], [14.8804, 1.3657, 10.5108], [5.9637, -1.3112, 11.798], [5.9529, -3.8928, 13.2237], [14.8798, 0.024, 14.3795]]}}}, "across [001]": "The search found no route that advances without end."}, "for reference, copper's vacancy on (111), calculated alike": {"migration barrier, eV": {"r²SCAN": 0.74, "PBEsol": 0.75, "RPBE": 0.63}, "activation energy, with its formation, eV": {"r²SCAN": 1.61, "PBEsol": 1.68, "RPBE": 1.35}}, "run_times": ["r²SCAN relaxation of the crystal, and its stresses in each functional, in the DFT code (2 atoms): 15 s on 16 vCPUs (AMD EPYC).", "r²SCAN relaxation of the clean face in the DFT code (14 atoms): 9 s on 16 vCPUs (AMD EPYC).", "r²SCAN relaxation, 2 runs (83 to 84 atoms): 12 to 13 s each on one H100.", "r²SCAN single point, with a search for lower electronic states, in the DFT code, 3 runs (83 to 84 atoms): 22 to 37 s each on one H100.", "PBEsol single point, with a search for lower electronic states, in the DFT code, 3 runs (83 to 84 atoms): 13 to 20 s each on one H100.", "RPBE single point, with a search for lower electronic states, in the DFT code, 3 runs (83 to 84 atoms): 14 to 26 s each on one H100.", "r²SCAN vibrations in the DFT code (84 atoms): 57 s on one H100.", "search for forms and paths on a learned potential, 2 runs (83 atoms): 385 to 513 s each on 16 vCPUs (AMD EPYC).", "r²SCAN single points on proposed structures in the DFT code, 2 runs (83 atoms): 8 to 11 s each on one H100.", "r²SCAN climbing-image elastic band in the DFT code (83 atoms): 34 s on one H100.", "r²SCAN vibrations, for some of the atoms, in the DFT code, 4 runs (83 atoms): 104 to 120 s each on one H100."]}